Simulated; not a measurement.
{"formula": "Li3Ir2H9", "space_group": "P6_3/mmc", "property": "electric field gradients and quadrupole couplings", "method": {"name": "r²SCAN", "program": "dft", "known_error": "These runs use's own PAW data, which differ from the ground state's."}, "notes": ["The gradients are for atoms at rest. Vzz is the tensor's principal value of largest size. A coupling is the size of eQVzz/h, for the isotope's tabulated quadrupole moment Q (Stone, IAEA, INDC(NDS)-0833, 2021). A site's number counts its element's sites in the structure's order.", "Spin–orbit coupling is left out, which can move the gradients at and beside Ir. In our tests it moved some heavy elements' by next to nothing, and Bi's in Bi₂Se₃ by over half.", "Our tests had no ²H.", "The remaining notes are on the crystal's structure and ground state.", "The gap in r²SCAN is typically 20 to 30% too narrow, by our tests."], "values": {"sites": {"Li1": {"Vzz_1e21_V_per_m2": 0.086, "asymmetry": 0.0, "isotope": "7Li", "quadrupole_coupling_size_MHz": 0.083, "highest_NQR_line_MHz": 0.041}, "Li2": {"Vzz_1e21_V_per_m2": -0.01, "asymmetry": 0.0, "isotope": "7Li", "quadrupole_coupling_size_MHz": 0.0098, "highest_NQR_line_MHz": 0.0049}, "Ir": {"Vzz_1e21_V_per_m2": -21.9, "asymmetry": 0.0, "Vzz_axis": "along c", "isotope": "191Ir", "quadrupole_coupling_size_MHz": 433, "highest_NQR_line_MHz": 216}, "H1": {"Vzz_1e21_V_per_m2": -0.56, "asymmetry": 0.33, "isotope": "2H", "quadrupole_coupling_size_MHz": 0.039, "highest_NQR_line_MHz": 0.032}, "H2": {"Vzz_1e21_V_per_m2": 1.45, "asymmetry": 0.01, "isotope": "2H", "quadrupole_coupling_size_MHz": 0.1, "highest_NQR_line_MHz": 0.075}}}, "structure": {"cell": {"a": 4.638, "c": 12.928}, "sites": [["Li", "2b", 0, 0, 0.25], ["Li", "4f", "1/3", "2/3", 0.0684], ["Ir", "4f", "1/3", "2/3", 0.6533], ["H", "6h", 0.4991, 0.9982, 0.25], ["H", "12k", 0.1827, 0.3654, 0.5723]], "relaxed_in": "r²SCAN", "starting_structure": "a calculated one from the Alexandria database"}, "ground_state": {"method": "r²SCAN", "program": "dft", "energy_above_hull_meV_per_atom": 31, "magnetic_order": "none"}, "notes_on_the_results": {"notes": ["By Löwdin's projections in the DFT code, Ir's d orbitals hold 8.12 electrons, and dxy + dx²−y² − (dxz + dyz)/2 − dz² is +0.35, with z along the axis of Vzz. These counts move charge from anions to cations, so they compare only between sites with like neighbours, and to about 0.03 electron. A positive imbalance makes Vzz more positive, but uneven p orbitals, which aren't counted, often outweigh it.", "The gradient at Ir is less sure than the known error says."]}, "run_times": {"this_property": ["r²SCAN single point with electric field gradients (28 atoms, 192 k-points): 11 s on 4 vCPUs (Intel Xeon).", "r²SCAN single point (28 atoms, 192 k-points): 8 s on 4 vCPUs (Intel Xeon).", "Together these used 76 vCPU-seconds."]}}